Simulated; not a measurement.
{"formula": "HfNbCoSi2", "space_group": "C2/m", "property": "magnetic ground state among collinear orders", "method": {"name": "r²SCAN", "program": "dft", "known_error": "On metals of V to Ni other than oxides and halides in our tests, it told rightly whether a magnet has a net moment or is an antiferromagnet in 82 of 96, made strong magnets' net moments 14% too large on average, and gave moments to 13 of 22 that have no magnetic order. Its competing phases and elements may have used any of our builds. Put on one zero, their energies agreed within 0.13 meV per atom in nine of ten, but about one magnetic run in fifty ended in another state."}, "notes": ["The moments are spins alone, and a site's is that within a sphere whose radius is about 0.4 of its atom's shortest bond.", "The values with spin–orbit coupling rest on a further run, with no atom moved and the spins started along c. All the others leave it out.", "r²SCAN puts the magnetic metals Cr, Fe and Co too low in energy beside many of their compounds, so one that has been made can seem unstable, most of all where that element is among its competing phases.", "Plain r²SCAN's moments in the antiferromagnetic metals that we tested were about right where the measured ones are large, but 1 to 2 μB too high where those are about 2 μB or less. Plain r²SCAN also gives moments, small or large, to many metals that have no magnetic order."], "caution": "Some of these results are doubtful; see the notes after them.", "values": {"magnetic_order": "antiferromagnetic", "kind_of_order_is_decided_in_this_method": true, "net_moment_μB_per_formula_unit": 0.0, "site_moments_μB": {"Nb": [0.04, -0.04], "Co": [0.79, -0.79]}, "with_spin_orbit": {"sizes_of_spin_moments_μB": {"Co": 0.79}}, "without_it_on_the_same_k_points": {"sizes_of_spin_moments_μB": {"Co": 0.8}}, "list_of_orders": [{"order": "the ground state's order (spins opposed in none of the Co–Co pairs at 2.87 Å, all at 4.67 Å and 2/3 at 6.05 Å)", "energy_meV_per_magnetic_atom": -14.5}, {"order": "spins opposed in none of the Co–Co pairs at 2.87 Å, none at 4.67 Å and 1/3 at 6.05 Å", "energy_meV_per_magnetic_atom": -14.0}, {"order": "spins opposed in none of the Co–Co pairs at 2.87 Å, all at 4.67 Å and all at 6.05 Å", "energy_meV_per_magnetic_atom": -4.5}, {"order": "parallel spins", "energy_meV_per_magnetic_atom": 0}, {"order": "spins opposed in all of the Co–Co pairs at 2.87 Å, none at 4.67 Å and none at 6.05 Å (0.4 μB on Co)", "energy_meV_per_magnetic_atom": 27}]}, "structure": {"cell": {"a": 9.552, "b": 3.851, "c": 9.203, "beta": 119.13}, "sites": [["Hf", "4i", 0.0055, 0, 0.1783], ["Nb", "4i", 0.1873, 0, 0.5972], ["Co", "4i", 0.2788, 0, 0.1285], ["Si", "4i", 0.3528, 0, 0.9248], ["Si", "4i", 0.4827, 0, 0.6187]], "relaxed_in": "r²SCAN", "starting_structure": "a calculated one from the Open Quantum Materials Database"}, "ground_state": {"method": "r²SCAN", "program": "dft", "energy_above_hull_meV_per_atom": 27}, "notes_on_the_results": {"notes": ["By their coarse meshes of k-points, the list's energies can be several meV off.", "Spins are parallel out to 3.85 Å, and opposed in all of the Co–Co pairs at 4.66 Å and in all at 5.15 Å.", "This is the lowest state found from 13 collinear starts. The list's distances and energies, per Co, are from rougher runs with fewer k-points, on the structure relaxed from parallel spins. With the two compared states relaxed and with the full k-points, this state lies 16.1 meV per Co below parallel spins. The list leaves out further states, from +10.8 up."]}}